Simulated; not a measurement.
{"formula": "PbCuIrO5", "space_group": "C2/m", "property": "magnetic ground state among collinear orders", "method": {"name": "r²SCAN+U (U = 3 eV on Cu)", "program": "dft", "known_error": "It can choose the wrong order, or give one to a crystal that really has none, and on three antiferromagnets of divalent Cu in our tests, r²SCAN with a U made the strongest coupling 1.3 to 1.9 times the measured one. Its competing phases and elements may have used any of our builds. Put on one zero, their energies agreed within 0.13 meV per atom in nine of ten, but about one magnetic run in fifty ended in another state."}, "notes": ["The moments are spins alone, and a site's is that within a sphere whose radius is about 0.4 of its atom's shortest bond.", "A label such as O3 counts that element's sites, in the structure's order.", "The values with spin–orbit coupling rest on a further run, with no atom moved and the spins started along c. All the others leave it out.", "The polarisation is averaged over about 0.1 eV.", "With a U, an order of the d orbitals can distort a crystal far more than it really does."], "caution": "Some of these results are doubtful; see the notes after them.", "values": {"magnetic_order": "ferromagnetic", "kind_of_order_is_decided_in_this_method": false, "net_moment_μB_per_formula_unit": 0.92, "magnetisation_T": 0.11, "site_moments_μB": {"Cu": 0.59, "O3": 0.08, "O2": 0.07}, "spin_polarisation_at_fermi_level_percent": 2, "with_spin_orbit": {"sizes_of_spin_moments_μB": {"Cu": 0.59}, "net_spin_moment_μB_per_formula_unit": 0.86}, "without_it_on_the_same_k_points": {"sizes_of_spin_moments_μB": {"Cu": 0.59}, "net_spin_moment_μB_per_formula_unit": 0.93}, "list_of_orders": [{"order": "parallel spins", "energy_meV_per_magnetic_atom": 0}, {"order": "spins opposed in none of the Cu–Cu pairs at 3.00 Å, all at 3.87 Å and all at 6.15 Å", "energy_meV_per_magnetic_atom": 0.1}, {"order": "spins opposed in all of the Cu–Cu pairs at 3.00 Å, half at 3.87 Å and all at 6.15 Å", "energy_meV_per_magnetic_atom": 1.1}, {"order": "spins opposed in none of the Cu–Cu pairs at 3.00 Å, none at 3.87 Å and all at 6.15 Å", "energy_meV_per_magnetic_atom": 2.4}]}, "structure": {"cell": {"a": 6.303, "b": 10.503, "c": 6.151, "beta": 111.29}, "sites": [["Pb", "4g", 0, 0.3316, 0], ["Cu", "4h", 0, 0.1429, 0.5], ["Ir", "2a", 0, 1, 0], ["Ir", "2d", 0, 0.5, 0.5], ["O", "4i", 0.3277, 1, 0.164], ["O", "8j", 0.0751, 0.1431, 0.8321], ["O", "8j", 0.1724, 0.3712, 0.4218]], "relaxed_in": "r²SCAN+U (U = 3 eV on Cu)", "starting_structure": "a calculated one from the Alexandria database"}, "ground_state": {"method": "r²SCAN+U", "program": "dft", "energy_above_hull_meV_per_atom": 18}, "notes_on_the_results": {"notes": ["By their coarse meshes of k-points, the list's energies can be several meV off.", "The crystal's relaxation began in space group C2/c with 16 atoms in the primitive cell, and didn't keep that symmetry.", "The magnetic order is undecided, since the lowest states are too close to rank with confidence. One of them has opposed spins and no net moment, and the values are for another.", "This is the lowest state found from 32 collinear starts. The list's distances and energies, per Cu, are from rougher runs with fewer k-points, on one structure close to the final one. With the two compared states relaxed and with the full k-points, the best other state lies 0.3 meV per Cu higher. With the full k-points, and relaxed, the order of another kind that might have come closest (at +0.1 in the rougher runs) lies 0.3 meV per Cu above this state. The list leaves out further states, from +24 up.", "The electrons with a U may settle in several states, and this is the lowest that a search found in this cell. The orbitals with a U have less symmetry than the starting structure, and the atoms were free to follow.", "The crystal comes out as a metal with its U, which suits insulators: a U favours moments, and an order of charges or orbitals that would open a gap can be missed.", "Spin–orbit coupling takes the ground state's density of states at the Fermi level from 0.16 to 0.21 per eV per atom. The coupling's change in the states at the Fermi level is only rough, above all near a band's edge, since its tetrahedra aren't corrected for the bands' curvature."]}}